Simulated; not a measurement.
{"formula": "ThS2", "space_group": "Pnma", "property": "large polarons", "method": {"name": "r²SCAN, by Fröhlich's model and Feynman's solution of it, from the band masses, the Born charges and the vibrations at Γ", "program": "dft", "known_error": "In our tests on six simple semiconductors and halides, the electrons' coupling lay within 20% of the value that follows from measurements in five (listed by Devreese, arXiv:cond-mat/0004497) and was half of it in CuCl (whose measured phonon we took from memory), and holes, edges of d or f bands and compounds of Pb, Bi or Po weren't tested."}, "notes": ["Spin–orbit coupling is left out. Where an edge is made of the levels of Th, other than s levels, it can change that carrier's mass severalfold, and the other values change with the mass.", "Masses are in electron masses, at the polar phonons' energy from each band edge, and α is the Fröhlich coupling. The model leaves out short-range forces, which can trap a carrier whatever its α.", "The remaining notes are on the crystal's structure and ground state.", "A real form can lie above another if it is made at high pressure or temperature. DFT can also misrank two forms, as r²SCAN puts rutile above anatase, and hcp Co above bcc.", "The gap in r²SCAN is typically 20 to 30% too narrow, by our tests."], "caution": "Some of these results are doubtful; see the notes after them.", "structure": {"cell": {"a": 7.287, "b": 4.31, "c": 8.648}, "sites": [["Th", "4c", 0.2499, 0.25, 0.1163], ["S", "4c", 0.3605, 0.25, 0.4287], ["S", "4c", 0.4729, 0.25, 0.8354]], "relaxed_in": "r²SCAN", "starting_structure": "a measured one from the Crystallography Open Database"}, "values": {"electron_frohlich_coupling": 1.51, "electron_polaron_binding_meV": 52, "electron_polaron_mass_m_e": 1.1, "hole_frohlich_coupling": 1.29, "hole_polaron_binding_meV": 44, "hole_polaron_mass_m_e": 0.77, "mean_longitudinal_polar_phonon_meV": 33}, "ground_state": {"method": "r²SCAN", "program": "dft", "energy_above_hull_meV_per_atom": 13, "magnetic_order": "none"}, "notes_on_the_results": {"notes": ["ε∞ is 8.40 and ε₀ is 27.4, and 1/ε∞ − 1/ε₀, as a mean over directions, is 0.0824. The longitudinal polar modes that screen most lie between 24 and 42 meV.", "Electrons, at Γ: the conductivity mass is 0.79, and α uses ⟨√m⟩² = 0.81. Summed over the polar modes, α is 1.51, and with a mean phonon of 34 meV the length √(ħ/2mω) is 11.8 Å. The polaron is bound by 51.8 meV, and its mass is 1.1.", "Holes, at Γ: the conductivity mass is 0.59, and α uses ⟨√m⟩² = 0.59. Summed over the polar modes, α is 1.29, and with a mean phonon of 33 meV the length √(ħ/2mω) is 13.9 Å. The polaron is bound by 44.0 meV, and its mass is 0.77. With the band's anisotropy, the coupling adds to the polaron's mass, to first order, as α = 1.42 would in a round band. By direction and band, the masses run from about 0.27 to 1.2 or more, so one mass stands for them only roughly.", "Each band within 0.12 eV of an edge is calculated out to 0.4 Å⁻¹ from it, and interpolated smoothly between the calculated directions. The conductivity mass is from the carriers' mean squared speed in those bands, by Boltzmann's weights. Their kT is set to two fifths of the phonons' energy, so that a parabolic band's current would be carried at that energy.", "For the coupling and the range of masses, a band is taken as a parabola in each direction, which understates α and the polaron's mass where it flattens further out. Where it doesn't reach the phonons' energy, the parabola is fitted where it comes nearest to that, and is rough. In the coupling, a split-off band counts by its Boltzmann factor at 300 K, or is left out if it's over 0.04 eV away and flat in some direction. A polaron's mass is the conductivity mass times the factor that Feynman's whole solution gives for the ellipsoid that best fits its band.", "With so narrow a calculated gap, ε∞ and a light band's mass can be far off, and the polarons' values with them.", "The remaining notes are on the crystal's structure and ground state.", "The crystal lies 13 meV per atom above another structure of this formula, one from Alexandria in space group Fm-3m."]}, "run_times": {"this_property": ["r²SCAN DFPT Γ-point phonons, permittivity and Born charges with their ground state (12 atoms, 90 k-points, further k-points of its own for the field's response): 65 s on 16 vCPUs (AMD EPYC).", "r²SCAN single point with band energies, 3 runs (12 atoms, 32 k-points): from 8 s (bands at 10 k-points) to 21 s (bands at 56 k-points) on 4 vCPUs (AMD EPYC), summing to 39 s.", "Together these used 20 vCPU-minutes."]}}